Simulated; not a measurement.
{"formula": "CuSn(BO3)2", "space_group": "P-1", "property": "orbital make-up of the electronic states", "method": {"name": "r²SCAN+U (U = 3 eV on Cu), with Löwdin's projections of the states", "program": "our DFT code", "known_error": "In our tests on eleven compounds of Cr to Ni, VASP's U, which acts on other orbitals than our DFT code's, gave the d states 1 to 9 points more of the valence edge, in one made the lowest empty state another band's, and moved the d states' centre up by up to 0.4 eV and the anion's p down by up to 0.6 in the five where those were compared, while another choice of orbitals often changes a share by 10 to 60% of itself."}, "notes": ["Our DFT code projects the states on free atoms' orbitals, made orthogonal by Löwdin's method, and our own script averages over energy, so counts and shares are approximate.", "A shell's centre is the mean energy of the middle 80% of its filled states, over all its element's atoms, and its marks are the means around their 10% and 90% points. Its count includes its share of the bonds, so a formally empty shell has one too.", "What a shell has below the lowest energy that is counted, as in the 2s bands of N, O and F, is left out, so its count can be short.", "Energies are from the valence-band top, and states are counted down to −12 eV, or −17 for Sn 5s. A shell may have gaps between its marks, so its centre is a mean and needn't be a level. Weight in a distant band can pull a mark far out, and the centre too.", "The U lowers the filled states of the shell that it acts on and raises the empty ones, so these figures depend on its size.", "The shares of the highest filled and the lowest empty state are means over any states that are degenerate with them. Those within 0.3 eV can differ, since a flatter band nearby can outweigh that state.", "The rest of the states lies in shells that aren't named, such as most elements' outer s, or in no orbital, as between the atoms. Most metals' empty p shells aren't projected on, so their neighbours' counts and shares take in part of that weight.", "These states are calculated without spin–orbit coupling, which would split Sn 5p.", "The remaining notes are on the crystal's structure and ground state.", "In our tests on ten oxides and oxychlorides of divalent Cu, the gap in r²SCAN with a U missed measured ones by 0.4 eV on average, and was from 1.0 too narrow to 0.4 too wide.", "r²SCAN+U can choose the wrong magnetic order, or give one to a crystal that really has none.", "With a U, an order of the d orbitals can distort a crystal far more than it really does."], "caution": "The crystal's structure or ground state is in some doubt; see the notes after the results.", "values": {"filled_shells": {"Cu 3d": {"electrons_per_atom": 9.2, "centre_eV": -3.18, "lower_mark_eV": -5.4, "upper_mark_eV": -1.2}, "Sn 5s": {"electrons_per_atom": 0.7, "centre_eV": -7.52, "lower_mark_eV": -8.3, "upper_mark_eV": -3.6}, "Sn 5p": {"electrons_per_atom": 0.9, "centre_eV": -5.07, "lower_mark_eV": -6.9, "upper_mark_eV": -2.1}, "B 2p": {"electrons_per_atom": 1.0, "centre_eV": -4.86, "lower_mark_eV": -6.7, "upper_mark_eV": -2.2}, "O 2p": {"electrons_per_atom": 5.0, "centre_eV": -3.27, "lower_mark_eV": -6.7, "upper_mark_eV": -0.7}}, "shares_within_0.3_eV_of_the_valence_band_top_percent": {"O 2p": 74, "Cu 3d": 22, "the rest": 3}, "shares_within_0.3_eV_of_the_conduction_band_bottom_percent": {"Cu 3d": 72, "O 2p": 21, "B 2p": 1, "Sn 5s": 1, "the rest": 5}, "shares_of_the_highest_filled_state_percent": {"O 2p": 85, "Cu 3d": 13, "the rest": 2}, "shares_of_the_lowest_empty_state_percent": {"Cu 3d": 72, "O 2p": 20, "B 2p": 2, "Sn 5s": 1, "Sn 5p": 1, "the rest": 5}}, "structure": {"cell": {"a": 4.665, "b": 4.695, "c": 5.515, "alpha": 89.08, "beta": 67.24, "gamma": 62.21}, "sites": [["Cu", "1a", 0, 0, 0], ["Sn", "1g", 0, 0.5, 0.5], ["B", "2i", 0.4792, 0.7734, 0.2541], ["O", "2i", 0.1997, 0.0602, 0.2467], ["O", "2i", 0.2213, 0.2301, 0.7488], ["O", "2i", 0.462, 0.4919, 0.2674]], "relaxed_in": "r²SCAN+U (U = 3 eV on Cu)", "starting_structure": "a calculated one from the Open Quantum Materials Database"}, "ground_state": {"method": "r²SCAN+U", "program": "our DFT code", "energy_above_hull_meV_per_atom": 42, "magnetic_order": "antiferromagnetic"}, "notes_on_the_results": {"notes": ["The remaining notes are on the crystal's structure and ground state.", "The crystal's relaxation began in space group R-3 with 10 atoms in the primitive cell, and didn't keep that symmetry.", "The electrons with a U may settle in several states, and this is the lowest that a search found in this cell."]}, "run_times": {"this_property": ["Our DFT code, r²SCAN+U single point with density of states (20 atoms, 120 k-points, 960-point k-mesh for the density of states, spin-polarised): 1.7 min on 16 vCPUs (AMD EPYC)."]}}